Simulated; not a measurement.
{"material": "amorphous SiO₂/largely crystalline HfO₂ with an oxide layer of 75% V and 25% La", "family": "dipole layers between amorphous silica and largely crystalline hafnia", "design": {"dopant": "La", "codopant": "V", "share": 75}, "added_cations_1e14_per_cm2": {"La": 1.81, "V": 5.44}, "method": "Learned potentials made this structure. NEP89 quenched the two films, and PET-MAD relaxed them, and then, with every mass set to 25 u, melted the middle of the stack at 5000 K, held it at 3200 K for 4.5 ps, cooled it to 1400 K in 9 ps and then to 100 K, and relaxed it. r²SCAN at 500 eV (PAW, Γ point, dipole correction) then relaxed it for up to 12 steps, towards 0.12 eV/Å. Atoms tagged 0 stayed where the potentials put them, and those tagged 2 moved as one body. The undoped stacks' and crystalline oxides' values were calculated beforehand in the DFT code, with the same PAW files. A threshold shift is the vacuum step of a blank, which is the same stack with a layer of HfO₂, less this stack's.", "check_against_measurements": "This method missed its check: for six elements, differences between mean shifts were 0.32 V off, where 0.25 was allowed and predicting no change gives 0.44. That supports a large change's direction, and not its size. The other quantities are unchecked. No measured shift was compared for V.", "limits": "There is no silicon channel, gate metal or fixed charge, and the layer was put at the interface by hand. The potentials have no explicit long-range electrostatics. PET-MAD's energies favour large dipoles more than r²SCAN's do, so it probably exaggerates differences between layers. The slab's free faces can set its gap. The melt's height is fixed by an assumed volume for each oxide, which the added thickness mostly repeats.", "note": "This is one small glass. Its step scatters from glass to glass by 0.6 to 1.2 V, depending on the layer, so only the mean of many is a prediction. A state's shares are as the DFT code divides it among the atoms, and another division would give other shares.", "zero_of_the_shifts": "The blank only adds HfO₂ to HfO₂, which should shift nothing, yet its vacuum step lies 0.26 ± 0.05 V from that of the stack with no layer, for an unknown cause. So the zero of these shifts is unsure by about that much, and those from the blank were mostly more negative than the measured ones.", "threshold_shift_of_all_cells_V": {"mean": -0.343, "standard_error": 0.073, "cells": 127, "mean_from_the_stack_with_no_layer": -0.077}, "r2SCAN": {"vacuum_step_hafnia_less_silica_eV": -1.17, "slab_gap_eV": 1.929, "highest_filled_state_shares": {"O": 0.91, "Si": 0.0, "Hf": 0.03, "V": 0.01, "La": 0.04}, "lowest_empty_state_shares": {"O": 0.23, "Si": 0.0, "Hf": 0.03, "V": 0.73, "La": 0.0}, "threshold_shift_V": -1.215, "largest_force_left_eV_per_angstrom": 0.043, "dopants": {"La": {"effective_coordination_number": 6.84, "oxygen_bond_angstrom": 2.492, "share_of_its_oxygens_on_Si": 0.07, "share_of_its_oxygens_on_Hf": 0.53}, "V": {"effective_coordination_number": 3.78, "oxygen_bond_angstrom": 1.717, "share_of_its_oxygens_on_Si": 0.38, "share_of_its_oxygens_on_Hf": 0.38}}, "Si_O_Si_bridges": 42, "oxygens_on_one_Si": 12, "O_O_bonds": 0}, "structure_from_the_learned_potentials": {"cell_angstrom": [10.5, 10.5, 30.0], "elements": "O Si Si Si O O O Si O O O Si Si O Si O Si Si Si O Si O O Si O O O Si Si O O O O O Si O O Si O O Si O O O O Si O O Si O O O O Si O Si O O O Si Si O O Si O O O O O O O O Hf O O Hf O O O O Hf O O Hf Hf O Hf O O O Hf O Hf O O O O O Hf O Hf O O O Hf O O Hf O O Hf Hf O O Hf O O O O Hf Hf O O O O Hf O Hf O O Hf O O O Hf O O O Hf O Hf O O Hf O O O O O O O O V V O O V La O O O V La O O O O V V O", "tags": "11100011111001000110111001011001110001011000001100101011000001110010000121212211121221122211111221212111221211112122221122111122221211222222112111111111111111111111111111", "positions_angstrom": [[3.977, 3.057, 12.704], [4.401, 4.137, 11.562], [6.401, 7.374, 9.252], [1.159, 3.825, 6.065], [6.919, 7.622, 6.081], [6.469, 1.469, 6.302], [10.38, 4.224, 10.024], [10.095, 4.404, 11.603], [6.878, 6.401, 13.023], [7.59, 9.902, 10.996], [4.556, 7.916, 17.325], [8.874, 3.632, 6.39], [10.361, 4.846, 8.566], [3.63, 1.274, 15.232], [3.841, 4.795, 5.869], [1.033, 4.197, 7.652], [7.846, 0.888, 6.98], [7.202, 0.72, 10.067], [4.67, 9.837, 9.994], [4.77, 3.497, 5.47], [7.122, 5.529, 11.702], [10.027, 0.95, 10.244], [3.941, 9.805, 11.423], [8.081, 8.376, 6.964], [1.217, 0.791, 8.302], [8.623, 4.982, 11.818], [1.856, 8.238, 7.482], [7.467, 7.218, 14.282], [0.567, 10.447, 9.543], [8.982, 2.022, 6.684], [10.392, 9.069, 8.934], [5.99, 4.385, 11.656], [5.421, 8.416, 9.967], [6.236, 7.237, 15.342], [2.26, 1.358, 7.199], [3.602, 4.779, 7.468], [3.718, 9.927, 8.692], [9.334, 1.628, 11.537], [2.317, 4.683, 5.276], [7.844, 1.973, 10.906], [3.267, 10.164, 14.909], [7.567, 8.204, 8.524], [1.594, 2.268, 6.05], [10.159, 4.002, 5.439], [4.715, 6.122, 5.547], [6.066, 3.047, 6.353], [3.552, 5.492, 11.95], [5.589, 0.673, 9.965], [0.318, 7.854, 7.958], [0.245, 6.421, 8.732], [1.5, 10.061, 10.824], [8.157, 9.908, 6.423], [2.364, 6.367, 14.301], [4.162, 3.597, 8.41], [10.131, 2.887, 12.142], [5.484, 8.453, 16.096], [7.372, 3.883, 5.829], [3.384, 2.216, 8.011], [7.768, 0.681, 8.565], [3.17, 9.232, 7.316], [5.41, 7.195, 6.557], [4.029, 3.823, 10.007], [7.012, 6.372, 10.334], [2.473, 9.475, 11.97], [5.585, 6.609, 8.072], [2.811, 0.039, 6.423], [2.471, 10.038, 13.492], [9.612, 7.793, 6.837], [8.996, 4.578, 7.713], [4.389, 8.449, 6.625], [5.712, 3.369, 7.925], [6.585, 9.258, 17.006], [4.086, 0.065, 24.295], [8.783, 1.299, 18.187], [5.558, 0.066, 22.91], [3.058, 0.01, 20.529], [2.794, 8.823, 24.667], [8.078, 7.064, 22.716], [6.862, 1.834, 21.046], [4.255, 8.735, 20.556], [0.144, 1.596, 19.202], [8.082, 3.565, 22.717], [9.431, 5.341, 20.82], [4.086, 3.566, 24.298], [6.67, 5.318, 23.201], [4.141, 1.62, 20.915], [0.367, 5.437, 19.27], [5.553, 7.067, 22.908], [10.487, 1.815, 24.718], [10.487, 8.817, 24.72], [5.52, 1.951, 19.295], [1.722, 10.451, 18.89], [8.388, 3.592, 20.595], [7.07, 3.584, 19.072], [3.573, 2.469, 18.612], [2.833, 0.067, 22.709], [5.234, 8.814, 24.723], [1.67, 8.842, 21.054], [9.338, 3.565, 24.298], [5.893, 1.82, 17.376], [1.42, 5.32, 23.196], [1.75, 5.39, 21.036], [8.1, 0.637, 15.809], [6.423, 0.537, 13.192], [1.423, 1.818, 23.194], [0.302, 7.069, 22.905], [6.861, 10.459, 19.114], [6.673, 1.816, 23.203], [1.593, 1.846, 20.792], [9.505, 9.342, 17.31], [5.603, 8.848, 18.984], [8.092, 6.94, 20.61], [5.558, 3.567, 22.911], [9.893, 10.094, 19.915], [1.422, 8.818, 23.193], [0.307, 0.067, 22.904], [10.485, 5.317, 24.72], [5.232, 5.317, 24.724], [1.783, 7.277, 18.895], [2.941, 3.416, 20.383], [9.336, 7.066, 24.297], [8.084, 0.06, 22.717], [4.244, 6.22, 19.528], [6.654, 6.993, 19.157], [6.902, 5.311, 21.042], [8.133, 0.226, 20.669], [2.831, 3.568, 22.714], [9.341, 0.064, 24.297], [8.044, 5.318, 24.671], [8.047, 1.818, 24.672], [0.356, 8.819, 18.757], [2.791, 5.322, 24.667], [3.498, 4.015, 15.37], [5.438, 4.955, 17.655], [6.672, 8.816, 23.201], [2.826, 7.076, 22.711], [0.306, 3.568, 22.905], [2.794, 1.819, 24.666], [4.083, 7.068, 24.296], [5.235, 1.816, 24.723], [2.845, 7.205, 20.631], [1.123, 1.955, 17.483], [8.044, 8.816, 24.674], [2.81, 1.043, 17.397], [2.129, 4.496, 18.796], [9.698, 7.33, 19.405], [4.884, 3.937, 20.178], [0.708, 5.338, 12.318], [9.528, 4.086, 15.481], [7.213, 8.804, 21.042], [2.399, 9.865, 16.219], [0.505, 5.875, 17.125], [5.712, 5.264, 19.263], [8.135, 10.424, 17.246], [7.771, 8.714, 13.732], [9.171, 0.613, 12.799], [2.173, 6.261, 12.712], [3.085, 5.77, 17.139], [2.118, 7.879, 12.043], [10.022, 3.588, 19.154], [8.364, 5.404, 17.333], [4.291, 2.871, 14.49], [7.508, 3.123, 16.696], [4.648, 9.289, 14.969], [9.377, 1.858, 20.884], [4.289, 0.015, 18.775], [8.846, 6.699, 14.92], [9.525, 5.571, 16.179], [7.667, 10.164, 12.766], [5.875, 3.125, 14.738]]}, "structure_after_r2SCAN": {"cell_angstrom": [10.5, 10.5, 30.0], "elements": "O Si Si Si O O O Si O O O Si Si O Si O Si Si Si O Si O O Si O O O Si Si O O O O O Si O O Si O O Si O O O O Si O O Si O O O O Si O Si O O O Si Si O O Si O O O O O O O O Hf O O Hf O O O O Hf O O Hf Hf O Hf O O O Hf O Hf O O O O O Hf O Hf O O O Hf O O Hf O O Hf Hf O O Hf O O O O Hf Hf O O O O Hf O Hf O O Hf O O O Hf O O O Hf O Hf O O Hf O O O O O O O O V V O O V La O O O V La O O O O V V O", "tags": "11100011111001000110111001011001110001011000001100101011000001110010000121212211121221122211111221212111221211112122221122111122221211222222112111111111111111111111111111", "positions_angstrom": [[3.771, 2.906, 12.514], [4.339, 4.07, 11.539], [6.41, 7.354, 9.241], [1.159, 3.825, 6.065], [6.919, 7.622, 6.081], [6.469, 1.469, 6.302], [10.337, 4.236, 10.028], [10.037, 4.388, 11.607], [6.681, 6.45, 12.807], [7.566, 9.93, 11.013], [4.134, 7.778, 17.07], [8.874, 3.632, 6.39], [10.361, 4.846, 8.566], [3.261, 1.161, 15.045], [3.841, 4.795, 5.869], [1.033, 4.197, 7.652], [7.846, 0.888, 6.98], [7.187, 0.73, 10.061], [4.675, 9.818, 9.991], [4.77, 3.497, 5.47], [7.048, 5.448, 11.624], [10.02, 0.926, 10.279], [3.934, 9.755, 11.416], [8.081, 8.376, 6.964], [1.217, 0.791, 8.302], [8.555, 4.944, 11.837], [1.856, 8.238, 7.482], [7.167, 7.226, 14.121], [0.541, 10.453, 9.514], [8.982, 2.022, 6.684], [10.392, 9.069, 8.934], [5.936, 4.275, 11.64], [5.449, 8.405, 9.972], [5.903, 7.119, 15.13], [2.26, 1.358, 7.199], [3.602, 4.779, 7.468], [3.718, 9.927, 8.692], [9.301, 1.619, 11.55], [2.317, 4.683, 5.276], [7.839, 1.993, 10.872], [2.953, 10.041, 14.745], [7.567, 8.204, 8.524], [1.594, 2.268, 6.05], [10.159, 4.002, 5.439], [4.715, 6.122, 5.547], [6.066, 3.047, 6.353], [3.546, 5.423, 12.044], [5.576, 0.668, 9.954], [0.318, 7.854, 7.958], [0.245, 6.421, 8.732], [1.528, 10.029, 10.707], [8.157, 9.908, 6.423], [2.281, 6.496, 14.239], [4.162, 3.597, 8.41], [10.114, 2.875, 12.141], [5.11, 8.304, 15.888], [7.372, 3.883, 5.829], [3.384, 2.216, 8.011], [7.768, 0.681, 8.565], [3.17, 9.232, 7.316], [5.41, 7.195, 6.557], [3.974, 3.865, 9.978], [6.992, 6.245, 10.226], [2.434, 9.381, 11.837], [5.585, 6.609, 8.072], [2.811, 0.039, 6.423], [2.197, 9.928, 13.322], [9.612, 7.793, 6.837], [8.996, 4.578, 7.713], [4.389, 8.449, 6.625], [5.712, 3.369, 7.925], [6.188, 9.119, 16.805], [3.497, -0.05, 23.972], [8.232, 1.183, 17.96], [4.97, -0.049, 22.587], [2.529, -0.101, 20.232], [2.205, 8.708, 24.344], [7.49, 6.949, 22.393], [6.315, 1.747, 20.73], [3.699, 8.623, 20.304], [-0.387, 1.473, 18.934], [7.493, 3.45, 22.394], [8.882, 5.215, 20.518], [3.497, 3.451, 23.975], [6.082, 5.203, 22.879], [3.599, 1.509, 20.618], [-0.165, 5.284, 18.972], [4.965, 6.952, 22.585], [9.898, 1.7, 24.395], [9.898, 8.702, 24.398], [5.0, 1.82, 18.966], [1.186, 10.368, 18.613], [7.843, 3.474, 20.3], [6.54, 3.504, 18.76], [3.053, 2.329, 18.301], [2.244, -0.048, 22.387], [4.645, 8.699, 24.4], [1.071, 8.704, 20.69], [8.749, 3.45, 23.976], [5.441, 1.688, 17.07], [0.831, 5.205, 22.873], [1.183, 5.282, 20.726], [7.699, 0.502, 15.532], [6.279, 0.664, 13.04], [0.835, 1.703, 22.872], [-0.287, 6.954, 22.582], [6.291, 10.388, 18.853], [6.085, 1.701, 22.88], [1.047, 1.738, 20.503], [9.066, 9.261, 17.088], [5.096, 8.737, 18.774], [7.557, 6.813, 20.292], [4.969, 3.452, 22.588], [9.345, 9.984, 19.668], [0.834, 8.703, 22.871], [-0.282, -0.048, 22.582], [9.896, 5.202, 24.398], [4.643, 5.202, 24.401], [1.29, 7.146, 18.575], [2.416, 3.292, 20.099], [8.747, 6.951, 23.975], [7.495, -0.055, 22.395], [3.741, 6.114, 19.268], [6.146, 6.832, 18.831], [6.35, 5.194, 20.732], [7.587, 0.129, 20.368], [2.242, 3.453, 22.391], [8.752, -0.051, 23.974], [7.456, 5.203, 24.349], [7.458, 1.703, 24.35], [-0.121, 8.692, 18.586], [2.202, 5.207, 24.344], [2.982, 3.896, 15.072], [4.904, 4.835, 17.353], [6.083, 8.701, 22.878], [2.238, 6.96, 22.389], [-0.283, 3.453, 22.583], [2.206, 1.704, 24.344], [3.494, 6.953, 23.973], [4.646, 1.701, 24.401], [2.318, 7.069, 20.318], [0.539, 1.808, 17.168], [7.456, 8.7, 24.351], [2.249, 0.942, 17.115], [1.603, 4.346, 18.521], [9.185, 7.192, 19.111], [4.346, 3.817, 19.862], [0.66, 5.329, 12.316], [9.035, 3.972, 15.139], [6.612, 8.676, 20.687], [2.024, 9.706, 15.991], [0.053, 5.689, 16.834], [5.209, 5.125, 18.958], [7.682, 10.302, 16.982], [7.439, 8.766, 13.704], [9.067, 0.635, 12.821], [2.136, 6.239, 12.659], [2.603, 5.673, 16.885], [2.129, 7.769, 11.825], [9.475, 3.456, 18.853], [7.908, 5.268, 17.042], [3.898, 2.766, 14.314], [7.093, 2.983, 16.429], [4.336, 9.186, 14.759], [8.832, 1.751, 20.608], [3.761, -0.126, 18.494], [8.55, 6.686, 14.725], [9.084, 5.431, 15.898], [7.528, 10.234, 12.778], [5.446, 3.15, 14.609]]}, "run_times": ["melt and quench of 2 cells with the learned potential PET-MAD, 64 runs (170 atoms): 3,049 to 9,246 s each on 4 vCPUs (AMD EPYC).", "r²SCAN relaxation, 128 runs (170 atoms): 120 to 1,245 s each on 16 vCPUs (AMD EPYC, Intel Xeon).", "HSE06 single point, 4 runs (170 atoms): 857 to 1,393 s each on 16 vCPUs (AMD EPYC, Intel Xeon)."]}